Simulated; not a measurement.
{"formula": "C12H8FeN10", "space_group": "C2/m", "property": "spin–orbit splittings at the band edges", "method": {"name": "r²SCAN with spin–orbit coupling", "program": "dft", "known_error": "In our tests on 11 semiconductors with no atom heavier than tellurium, r²SCAN's split-off energies were typically 5% under the measured ones (in Carrier and Wei, arXiv:cond-mat/0403409), while its gaps are usually too narrow, and its spin splittings have had only one test against measurement (Sakano et al., arXiv:1205.3005)."}, "notes": ["The bands, and so the gap, were made self-consistent with spin–orbit coupling, with no atom moved.", "The crystal has an inversion, which with time reversal keeps every level twofold, so no band's spins are split.", "Coordinates of k are in the reciprocal axes of the conventional cell.", "The remaining notes are on the crystal's structure and ground state.", "The gap in r²SCAN+rVV10 is typically 20 to 30% too narrow, by our tests."], "caution": "The crystal's structure or ground state is in some doubt; see the notes after the results.", "values": {"r²SCAN_gap_without_the_coupling_eV": 1.59, "r²SCAN_gap_with_the_coupling_eV": 1.59, "valence_top_at": "zone-boundary point k = (0, 0, 0.5)", "conduction_bottom_at": "Γ", "valence_spin_splitting_meV": 0, "valence_spin_splitting_coefficient_α_eV_Å": 0, "conduction_spin_splitting_meV": 0, "conduction_spin_splitting_coefficient_α_eV_Å": 0}, "structure": {"cell": {"a": 16.373, "b": 7.068, "c": 6.186, "beta": 106.56}, "sites": [["Fe", "2a", 0, 0, 0], ["C", "4i", 0.1249, 0, 0.7529], ["C", "4i", 0.2048, 0, 0.7173], ["C", "4i", 0.2586, 0, 0.1149], ["C", "4i", 0.2746, 0, 0.9059], ["C", "8j", 0.0541, 0.3427, 0.3058], ["N", "4i", 0.114, 0, 0.9596], ["N", "4i", 0.1809, 0, 0.1418], ["N", "4i", 0.4187, 0, 0.5894], ["N", "8j", 0.0336, 0.1967, 0.2207], ["H", "4i", 0.0673, 0, 0.6141], ["H", "4i", 0.2092, 0, 0.5454], ["H", "4i", 0.3101, 0, 0.2708], ["H", "4i", 0.3393, 0, 0.895]], "relaxed_in": "r²SCAN+rVV10", "starting_structure": "a measured one from the Crystallography Open Database"}, "ground_state": {"method": "r²SCAN+rVV10", "program": "dft", "energy_above_hull_meV_per_atom": 322, "magnetic_order": "none"}, "notes_on_the_results": {"notes": ["Without the coupling, neither edge is a threefold level that lies clear of the other bands, so no split-off energy is given.", "The remaining notes are on the crystal's structure and ground state.", "Its volume ends 12% smaller than in the measured structure from which it began. The calculation leaves out thermal and zero-point expansion.", "An atom of Fe has a shortest bond of 1.92 Å, against 2.15 in the starting structure. So it may have ended in a lower spin state than the real crystal's, and then the structure, moments and gap aren't the real one's."]}, "run_times": {"this_property": ["r²SCAN single point (31 atoms, 32 k-points): 13 s on 4 vCPUs (AMD EPYC).", "r²SCAN single point (31 atoms, 120 k-points): 10 s on 16 vCPUs (AMD EPYC).", "r²SCAN single point with band energies, 3 runs (31 atoms, 32 k-points): from 6 s (bands at 10 k-points) to 10 s (bands at 68 k-points) on 16 vCPUs (AMD EPYC), summing to 23 s.", "r²SCAN+SOC single point with band energies (31 atoms, 32 k-points, with a search for the band edges over many further k-points): 21 s on 16 vCPUs (AMD EPYC).", "Together these used 15 vCPU-minutes."]}}